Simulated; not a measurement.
{"material": "amorphous In₅₉Al₃₂Zn₉ oxide", "nominal_atomic_percent": {"Al": 13.03, "In": 24.03, "O": 59.27, "Zn": 3.67}, "how_its_cells_were_made": "The learned potential PET-MAD-S 1.6 cooled 6 melts of about 100 atoms (starting temperature 3300 to 3800 K) at 72 to 83 K/ps, with its pressure corrected to DFT's, to 45% of their starting temperature, and then to 300 K in a few ps. VASP, in r²SCAN+rVV10 without spin, then relaxed each glass's atoms and volume at 0 K. Springs kept the hot anions from pairing. So fast a quench leaves more disorder than a real glass has, and the composition may really crystallise or unmix.", "cell": "Number 5 of 6. One cell's values scatter about the glass's.", "atoms_in_the_cell": {"Al": 13, "In": 25, "O": 60, "Zn": 3}, "structure": {"method": "A learned potential's quench, last relaxed in r²SCAN+rVV10 by our DFT code.", "cubic_cell_side_angstrom": 10.703, "positions_angstrom": {"Al": [[2.2, 9.2, 5.08], [8.52, 4.87, 6.09], [3.21, 0.9, 0.66], [0.38, 10.34, 10.27], [4.9, 6.07, 8.7], [6.94, 10.23, 7.68], [7.58, 7.42, 7.54], [3.23, 3.59, 2.91], [9.28, 4.4, 0.06], [0.92, 4.55, 5.43], [0.78, 4.61, 8.51], [7.62, 9.57, 0.34], [4.49, 8.7, 0.01]], "In": [[2.01, 8.83, 2.04], [7.16, 6.3, 3.92], [2.65, 5.99, 0.04], [6.9, 6.68, 0.22], [10.11, 9.66, 7.07], [6.36, 2.39, 3.99], [10.39, 7.31, 9.7], [0.84, 2.71, 0.75], [2.49, 8.04, 8.01], [1.3, 1.65, 7.67], [1.24, 1.59, 3.99], [4.29, 6.64, 2.87], [6.25, 2.89, 7.56], [9.28, 1.9, 5.92], [7.55, 9.83, 4.32], [9.81, 8.3, 2.09], [4.19, 0.75, 6.18], [9.0, 1.59, 9.07], [10.44, 7.31, 5.05], [4.95, 7.84, 5.74], [3.83, 4.56, 6.08], [5.91, 3.81, 0.98], [5.74, 0.81, 9.94], [8.64, 1.05, 1.69], [9.28, 3.64, 3.09]], "O": [[0.9, 8.8, 3.81], [10.57, 3.24, 4.77], [3.55, 7.71, 1.2], [4.7, 5.29, 10.41], [7.04, 2.39, 9.4], [1.56, 6.3, 8.89], [5.18, 2.81, 5.72], [8.41, 0.43, 7.25], [1.81, 4.36, 6.95], [4.79, 4.31, 8.03], [0.38, 9.75, 1.26], [5.71, 0.76, 7.62], [6.1, 8.52, 0.66], [1.61, 0.98, 10.54], [8.15, 1.24, 4.31], [7.53, 2.84, 2.19], [9.18, 7.98, 8.05], [4.9, 5.84, 4.7], [6.24, 8.18, 4.06], [6.12, 5.9, 2.11], [10.55, 3.01, 8.09], [2.86, 5.14, 2.1], [9.21, 10.68, 10.57], [4.03, 10.33, 10.25], [2.5, 3.54, 4.54], [1.07, 8.88, 9.45], [1.11, 8.47, 6.39], [10.42, 1.83, 2.51], [6.6, 6.62, 8.77], [7.62, 4.78, 0.21], [9.21, 6.73, 3.35], [9.14, 8.96, 5.35], [2.39, 2.27, 2.1], [3.32, 10.46, 1.98], [0.35, 0.81, 5.91], [7.89, 4.36, 4.46], [10.01, 5.25, 9.45], [10.36, 4.54, 1.55], [0.02, 0.3, 8.57], [10.16, 5.45, 6.19], [3.54, 9.33, 6.51], [7.02, 9.84, 9.34], [4.01, 6.55, 7.13], [3.26, 1.87, 7.73], [4.05, 7.6, 9.4], [1.22, 5.93, 4.36], [8.69, 7.91, 0.27], [4.35, 2.26, 0.07], [8.31, 9.7, 2.34], [4.92, 3.28, 2.78], [7.51, 6.28, 6.2], [6.62, 8.76, 6.81], [6.76, 0.4, 0.98], [9.55, 2.67, 0.05], [1.85, 3.96, 9.95], [5.65, 0.29, 4.53], [8.14, 3.37, 6.9], [2.68, 0.25, 4.71], [0.86, 7.04, 1.07], [3.5, 8.36, 4.03]], "Zn": [[4.43, 10.13, 3.42], [3.57, 3.24, 9.24], [0.89, 5.76, 2.51]]}}, "density": {"method": "The volume that VASP's r²SCAN+rVV10 gave after the learned potential's quench.", "known_error": "It was 4% from the measured density (root mean square) in 45 oxide glasses and dense films.", "g_per_cm3": 5.93}, "thermal_conductivity": {"method": "Calculated by the harmonic theory of Allen and Feldman, in r²SCAN+rVV10 without spin, by our plane-wave PAW DFT code. That relaxed the cell's atoms again at its volume, to 0.003 eV/Å, and found its force constants by perturbation theory, at 500 eV and Γ. They were interpolated to 4×4×4 wavevectors, with the long-ranged forces of the Born charges. A mode's diffusivity sums its couplings to the others by the heat flux, and we gave that sum's delta function a Gaussian's standard deviation of 1.2 meV, which is four spacings of the lower half of the modes. The modes have Bose–Einstein statistics, and the structure is frozen at every temperature. Anharmonicity, the long free paths of sound waves, any electrons' heat and a film's interfaces are left out.", "known_error": "It usually reads low, and it failed its check on films. For about 55 bulk oxide glasses at room temperature, it gave a median 0.8 of the measured value, and 0.65 to 1.1 for eight in ten. About a quarter of those were measured as diffusivities, which we multiplied by our own heat capacities. For 19 oxide and nitride films the median was 0.8 too, but that range was 0.5 to 1.6, and it predicted the changes between one laboratory's films no better than assuming none. In–Zn and In–Ga–Zn oxides read 0.45 to 0.75, and no oxide of Hf or Zr could be checked. Other temperatures are nearly unchecked, and the cold values can be much lower still, as Si₃N₄'s was at 100 K.", "at_300_k_w_per_m_k": 0.833, "along_x_y_and_z_at_300_k_w_per_m_k": [0.856, 0.804, 0.839], "by_temperature_w_per_m_k": {"100 K": 0.426, "150 K": 0.581, "200 K": 0.695, "250 K": 0.776, "300 K": 0.833, "400 K": 0.903, "500 K": 0.941, "600 K": 0.964}}, "dielectric_response": {"method": "Perturbation theory in r²SCAN+rVV10 by our DFT code, on a shifted 2×2×2 mesh, with the ions' part from the harmonic modes at Γ. One soft mode can dominate that part in a cell.", "known_error": "These weren't themselves checked against measurements. In 356 oxide cells both constants were a median 2% above those of a method in VASP, whose static constant erred by about 25% against measured oxides. That one was 1.6 to 1.8 times too high for five of nine films with much La or Zr, and only 0.4 to 0.6 of the four highest measured constants, those of Nb₂O₅, SrTa₂O₆, LaLuO₃ and a bismuth borate.", "electronic_dielectric_constant": 3.95, "static_dielectric_constant": 14.6, "mean_born_charges_e": {"Al": 2.83, "In": 3.25, "O": -2.07, "Zn": 2.09}}, "run_times": ["r²SCAN+rVV10 relaxation, perturbation theory with a field and Allen–Feldman sums in our DFT code (101 atoms): 521 s on 16 vCPUs (AMD EPYC)."]}